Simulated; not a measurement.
{"formula": "Na2CaPbF6", "space_group": "R3", "property": "effective masses", "method": {"name": "r²SCAN without spin–orbit coupling or phonons, as the bare bands' conductivity masses, averaged over each edge's carriers at 300 K", "program": "The DFT code and BoltzTraP2 26.3.1"}, "notes": ["A carrier's mass is the harmonic mean over directions.", "The distance to the next band is the least at one k-point, among the states within 0.1 eV of the edge.", "Spin–orbit coupling on its heavy atoms can change the masses markedly.", "Coordinates of k are in the reciprocal axes of the conventional cell.", "The remaining notes are on the crystal's structure and ground state.", "Without spin–orbit coupling, the gap in r²SCAN of a halide of Tl or Pb is typically about 10% too narrow.", "With spin–orbit coupling a gap in r²SCAN is usually too narrow, so it needn't be nearer the real one than the gap without."], "caution": "Some of these results are doubtful; see the notes after them.", "structure": {"cell": {"a": 5.915, "c": 15.099}, "sites": [["Na", "3a", 0, 0, 0], ["Na", "3a", 0, 0, 0.4962], ["Ca", "3a", 0, 0, 0.7088], ["Pb", "3a", 0, 0, 0.2182], ["F", "9b", 0.0367, 0.2955, 0.6048], ["F", "9b", 0.0386, 0.6708, 0.7705]], "relaxed_in": "r²SCAN", "starting_structure": "a calculated one from the Alexandria database"}, "values": {"electron_mass_mₑ": 1.0, "electron_masses_by_direction_mₑ": {"in the ab plane": 1.2, "along c": 0.74}, "electron_density_of_states_mass_mₑ": 1.0, "effective_density_of_conduction_states_at_300_K_per_cm3": 2.5e+19, "conduction_bottom_at": "zone-boundary point k = (0, 0, 1.5)", "distance_to_the_next_conduction_band_eV": 1.66, "hole_mass_mₑ": 8.7, "hole_masses_by_direction_mₑ": {"in the ab plane": 18, "along c": 4.3}, "hole_density_of_states_mass_mₑ": 16, "effective_density_of_valence_states_at_300_K_per_cm3": 1.7e+21, "valence_top_at": "near k = (0.17, −0.02, 1.49)", "distance_to_the_next_valence_band_eV": 1.57}, "ground_state": {"method": "r²SCAN", "program": "dft", "energy_above_hull_meV_per_atom": 51, "magnetic_order": "none"}, "notes_on_the_results": {"notes": ["The valence band comes within 0.02 eV of its top at the zone-boundary point k = (0, 0, 1.5) too."], "on_the_method": {"known_error": "We have no test on bands as narrow as its holes', whose masses depend strongly on the functional, and whose real carriers often hop as small polarons."}}, "run_times": {"this_property": ["r²SCAN single point with band energies, 3 runs (10 atoms, 4×4×4 k-mesh): from 8 s (bands at 1 k-point) to 24 s (bands at 94 k-points) on 4 vCPUs (Intel Xeon), summing to 51 s.", "r²SCAN single point with band energies, 3 runs (10 atoms, 4×4×4 k-mesh): from 11 s to 21 s (both of those: bands at 320 k-points) on 16 vCPUs (Intel Xeon), summing to 45 s.", "BoltzTraP2, band interpolation and Boltzmann transport (10 atoms, 2 bands, 410 irreducible k-points): 4 s on 4 vCPUs (AMD EPYC).", "Together these used 16 vCPU-minutes."]}}